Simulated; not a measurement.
{"series": "Be on Al's site in Al2O3, at each charge, as a scatterer of heat", "what_changes": "the charge", "about": "These values are gathered from the members' own records, and the series may have further members that aren't given here. A pair of members is compared in the methods that have both. The methods disagree on it if two put it in opposite orders, each by more than any stated margin, and it's otherwise too close to tell if one is within that margin. Signs are counted likewise. A percentage is null where the mean size is within the margin. Agreement between methods doesn't show that they're right.", "quantities": [{"quantity": "the thermal resistivity that 1e20 defects per cm³ add at 300 K, in m K/kW", "methods_and_checks": ["Each value is from VASP's force constants in that method, our T-matrix for one defect, and phono3py's Boltzmann equation, with our own sum over the three lowest branches. HSE06 and PBEsol take part of their force constants from r²SCAN, so the three aren't independent. Scattering by free carriers is left out, and for dopants that give them the measured added resistivity is typically four times r²SCAN's. For other impurities r²SCAN's is typically off by a factor of 1.6, either way. Both missed our pass mark of 1.5. Defects nearly always lower the conductivity, so the tally of signs says little here."], "members": [{"member": "a charge of +3", "note": "In r²SCAN the guest has moved 0.8 Å off the site of the Al that it replaces, so it isn't a plain substitution.", "r²SCAN": 9.26, "HSE06": 9.32, "PBEsol": 10.1}, {"member": "a charge of −1", "note": "In r²SCAN the guest has moved 0.6 Å off the site of the Al that it replaces, so it isn't a plain substitution.", "r²SCAN": 3.62, "HSE06": 3.78, "PBEsol": 4.2}], "agreement": {"all methods": {"on_each_member's_sign": {"agree": 2, "disagree": 0}, "on_each_pair's_order": {"agree": 1, "disagree": 0}}, "HSE06 against r²SCAN": {"on_each_member's_sign": {"agree": 2, "disagree": 0}, "on_each_pair's_order": {"agree": 1, "disagree": 0}, "mean_difference": 0.11, "mean_absolute_difference_as_percent_of_the_mean_size": 1.7, "mean_absolute_difference_in_changes_between_members_as_percent_of_their_mean_size": 1.8}, "PBEsol against r²SCAN": {"on_each_member's_sign": {"agree": 2, "disagree": 0}, "on_each_pair's_order": {"agree": 1, "disagree": 0}, "mean_difference": 0.71, "mean_absolute_difference_as_percent_of_the_mean_size": 11.0, "mean_absolute_difference_in_changes_between_members_as_percent_of_their_mean_size": 4.6}}}, {"quantity": "the fall in the conductivity, as a mean over directions, at 300 K with 1e20 defects per cm³, in per cent", "methods_and_checks": ["Each value is from VASP's force constants in that method, our T-matrix for one defect, and phono3py's Boltzmann equation, with our own sum over the three lowest branches. HSE06 and PBEsol take part of their force constants from r²SCAN, so the three aren't independent. Scattering by free carriers is left out, and for dopants that give them the measured added resistivity is typically four times r²SCAN's. For other impurities r²SCAN's is typically off by a factor of 1.6, either way. Both missed our pass mark of 1.5. Defects nearly always lower the conductivity, so the tally of signs says little here."], "members": [{"member": "a charge of +3", "note": "In r²SCAN the guest has moved 0.8 Å off the site of the Al that it replaces, so it isn't a plain substitution.", "r²SCAN": 26.5, "HSE06": 25.5, "PBEsol": 26.7}, {"member": "a charge of −1", "note": "In r²SCAN the guest has moved 0.6 Å off the site of the Al that it replaces, so it isn't a plain substitution.", "r²SCAN": 12.3, "HSE06": 12.2, "PBEsol": 13.1}], "agreement": {"margin": 1.0, "all methods": {"on_each_member's_sign": {"agree": 2, "disagree": 0}, "on_each_pair's_order": {"agree": 1, "disagree": 0}}, "HSE06 against r²SCAN": {"on_each_member's_sign": {"agree": 2, "disagree": 0}, "on_each_pair's_order": {"agree": 1, "disagree": 0}, "mean_difference": -0.55, "mean_absolute_difference_as_percent_of_the_mean_size": 2.8, "mean_absolute_difference_in_changes_between_members_as_percent_of_their_mean_size": 6.3}, "PBEsol against r²SCAN": {"on_each_member's_sign": {"agree": 2, "disagree": 0}, "on_each_pair's_order": {"agree": 1, "disagree": 0}, "mean_difference": 0.5, "mean_absolute_difference_as_percent_of_the_mean_size": 2.6, "mean_absolute_difference_in_changes_between_members_as_percent_of_their_mean_size": 4.2}}}, {"quantity": "the guest's mean stiffness against being moved alone, as a change in per cent from that of the atom that it replaces", "methods_and_checks": ["Each value is from VASP's force constants in that method, our T-matrix for one defect, and phono3py's Boltzmann equation, with our own sum over the three lowest branches. HSE06 and PBEsol take part of their force constants from r²SCAN, so the three aren't independent. Scattering by free carriers is left out, and for dopants that give them the measured added resistivity is typically four times r²SCAN's. For other impurities r²SCAN's is typically off by a factor of 1.6, either way. Both missed our pass mark of 1.5."], "members": [{"member": "a charge of +3", "note": "In r²SCAN the guest has moved 0.8 Å off the site of the Al that it replaces, so it isn't a plain substitution.", "r²SCAN": -19.0, "HSE06": -15.0, "PBEsol": -15.0}, {"member": "a charge of −1", "note": "In r²SCAN the guest has moved 0.6 Å off the site of the Al that it replaces, so it isn't a plain substitution.", "r²SCAN": -43.0, "HSE06": -40.0, "PBEsol": -46.0}], "agreement": {"margin": 2.0, "all methods": {"on_each_member's_sign": {"agree": 2, "disagree": 0}, "on_each_pair's_order": {"agree": 1, "disagree": 0}}, "HSE06 against r²SCAN": {"on_each_member's_sign": {"agree": 2, "disagree": 0}, "on_each_pair's_order": {"agree": 1, "disagree": 0}, "mean_difference": 3.5, "mean_absolute_difference_as_percent_of_the_mean_size": 11.3, "mean_absolute_difference_in_changes_between_members_as_percent_of_their_mean_size": 4.2}, "PBEsol against r²SCAN": {"on_each_member's_sign": {"agree": 2, "disagree": 0}, "on_each_pair's_order": {"agree": 1, "disagree": 0}, "mean_difference": 0.5, "mean_absolute_difference_as_percent_of_the_mean_size": 11.3, "mean_absolute_difference_in_changes_between_members_as_percent_of_their_mean_size": 29.2}}}]}